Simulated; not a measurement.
{"formula": "IrP3O9", "space_group": "P-1", "property": "a calculation that gave no result", "of": {"calculation": "the study of a defect", "settings": {"put": "Ce", "on": "Ir", "light": true}}, "method": {"name": "the study of a defect, for the crystal as relaxed in r²SCAN", "program": "VASP 6.6.1"}, "notes": ["The remaining notes are on the crystal's structure and ground state.", "In our tests on compounds of Rh, Ir, Pd, Pt or Au with oxygen or a halogen, the gap in r²SCAN was typically 30 to 50% narrower than HSE06's, which may itself be too wide.", "With spin–orbit coupling a gap in r²SCAN is usually too narrow, so it needn't be nearer the real one than the gap without."], "structure": {"cell": {"a": 5.012, "b": 7.053, "c": 10.382, "alpha": 98.48, "beta": 92.13, "gamma": 92.15}, "sites": [["Ir", "1a", 0, 0, 0], ["Ir", "1g", 0, 0.5, 0.5], ["P", "2i", 0.2363, 0.3076, 0.2303], ["P", "2i", 0.4767, 0.0478, 0.8202], ["P", "2i", 0.4997, 0.3349, 0.6411], ["O", "2i", 0.0858, 0.2925, 0.3505], ["O", "2i", 0.0904, 0.2688, 0.1003], ["O", "2i", 0.1873, 0.0789, 0.8429], ["O", "2i", 0.2042, 0.3538, 0.6254], ["O", "2i", 0.3297, 0.8779, 0.0689], ["O", "2i", 0.3385, 0.6613, 0.4769], ["O", "2i", 0.3807, 0.5133, 0.2387], ["O", "2i", 0.452, 0.8608, 0.3062], ["O", "2i", 0.485, 0.1721, 0.2305]], "relaxed_in": "r²SCAN", "starting_structure": "a calculated one from the Materials Project"}, "ground_state": {"method": "r²SCAN", "program": "our DFT code", "energy_above_hull_meV_per_atom": 0, "magnetic_order": "none"}, "notes_on_the_results": {"notes": ["Its levels aren't settled, since at a charge of +1 and −1 a run didn't finish or didn't settle."]}, "run_times": {"this_calculation": ["Our DFT code, r²SCAN single point (26 atoms, 30 k-points): 19 s on 4 vCPUs (AMD EPYC).", "Our DFT code, HSE06 single point with band energies (26 atoms, 30 k-points, bands at 6 k-points): 3.2 min on 16 vCPUs (AMD EPYC).", "Our DFT code, r²SCAN single point with band energies (26 atoms, 64 k-points, bands at 4 k-points): 11 s on 16 vCPUs (AMD EPYC).", "Our DFT code, r²SCAN DFPT Γ-point phonons, permittivity and Born charges with their ground state (26 atoms, 48 k-points, further k-points of its own for the field's response): 98 s on 16 vCPUs (AMD EPYC)."]}}